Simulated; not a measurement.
{"formula": "Hf2NbNi", "space_group": "P4/mmm", "property": "Bader charges", "method": {"name": "r²SCAN, with Bader's analysis of the density", "program": "our DFT code", "known_error": "In our tests on over 100 crystals, our DFT code's and VASP's mean charges of an element differed by 0.01 e in the median, and by about 0.3 e at most, in perchlorates, where our DFT code's match a calculation with all the electrons."}, "notes": ["A Bader charge is not an oxidation state: in a salt it's usually smaller, and in an alloy it also counts how the atoms share the space.", "Our own script averages the atoms' charges, and gives any maximum of the density on a bond between two like atoms of a non-metal or metalloid to those atoms.", "Electrons between the atoms, as in an electride, count as an atom's unless the density has a maximum there.", "The values leave out spin–orbit coupling."], "structure": {"cell": {"a": 3.16, "c": 7.182}, "sites": [["Hf", "2g", 0, 0, 0.2754], ["Nb", "1c", 0.5, 0.5, 0], ["Ni", "1d", 0.5, 0.5, 0.5]], "relaxed_in": "r²SCAN", "starting_structure": "a calculated one from the Alexandria database"}, "values": {"mean_charges_e": {"Hf": 0.99, "Nb": -0.59, "Ni": -1.39}, "mean_basin_volumes_Å3": {"Hf": 16.0, "Nb": 21.7, "Ni": 18.0}}, "ground_state": {"method": "r²SCAN", "program": "our DFT code", "energy_above_hull_meV_per_atom": 97, "magnetic_order": "none"}, "run_times": {"this_property": ["Our DFT code, r²SCAN single point with Bader charges (4 atoms, 2,904 k-points): 28 s on 4 vCPUs (AMD EPYC)."]}}